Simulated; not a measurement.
{"title": "SiH₃CH₃(g) → SiH₂CH₃* + H*, at the two atoms of one dimer (bare Si and bare C) on Si(001)-2×1", "sort": "dissociative adsorption", "process": "epitaxy on Si from the vapour, or its doping, pretreatment or contamination", "equation": "SiH₃CH₃(g) → SiH₂CH₃* + H*", "surface": "Si(001)-2×1: rows of dimers, eight to a cell. It is clean. The site is the two atoms of one dimer (Si and C), which are bare. In the equation, * marks a group on the surface.", "molecules": ["methylsilane"], "series": [{"series": "dissociative adsorption, as the site's atoms change (reaction: SiH₃CH₃(g) → SiH₂CH₃* + H*; crystal: Si; face: (001)-2×1; cover of the other sites: none; site: the two atoms of one dimer)", "what_changes": "the site's atoms", "here": "at the two atoms of one dimer (bare Si and bare C)"}, {"series": "dissociative adsorption, as the reaction changes (crystal: Si; face: (001)-2×1; cover of the other sites: none; at the two atoms of one dimer (bare Si and bare C))", "what_changes": "the reaction", "here": "SiH₃CH₃(g) → SiH₂CH₃* + H*"}], "method": {"slab": "The slab has 7 atomic layers, and was built at the bulk's r²SCAN+rVV10 lattice constants. Its lowest two layers are held, as is the underside's ending of H. The top's reconstruction and cover were chosen, and weren't tested against others. For this record DFT relaxed all but the 64 held atoms of the slab's 144 (Si₁₁₁CH₃₂), in a periodic cell of 15.37 by 15.37 Å at 90° (2.36 nm²) that is 27.5 Å high.", "dft": "Plane-wave PAW DFT in our DFT code, with a cutoff of 510 eV (around which the plane waves fade out), the single k-point (0.25, 0.25), Gaussian smearing of 0.02 eV and a dipole correction. Each gas is one molecule in a box, at the same cutoff. Structures were converged on r²SCAN+rVV10's own forces, to 0.03 eV/Å unless a doubt says otherwise, by our optimiser, in which a learned potential only chooses the next point. Each energy is then a single point with a search for lower electronic states, magnetic ones included. The values in HSE06-D3(BJ), rev-vdW-DF2 and RPBE are such single points on r²SCAN+rVV10's structures, and not those methods' own minima or saddles. RPBE has no dispersion term, so can put a state that dispersion binds, as it does a large adsorbed molecule, far too high.", "search": "Paths were searched with the potential PET-MAD (PET-MAD-S 1.6, learned from r²SCAN without spin), with D3(BJ) added. From 2 choices of reacting atoms it relaxed 321 poses with the bonds half made, tried to climb from 40 of them to saddles, and drove the bonds from 30 other starts, and found 22 paths, repeats included. The choices were of these sorts: SiH₂CH₃ goes to the Si atom and H to the C atom; SiH₂CH₃ goes to the C atom and H to the Si atom. Some of those tries were on this slab with its other bare atoms of group IV capped by H, since the potential can let them catch the fragments. A saddle from there was only a first guess on the bare slab. 3 of the lowest paths were then tried in DFT. The record gives one that runs downhill from the gas if there is one, and otherwise the lowest, preferring those without side reactions. Each saddle has a negative curvature in DFT, and was followed down on both sides. A lower path, or another reaction altogether, may exist. Any barrier between the gas and the path's start wasn't searched for in DFT.", "zero_point_terms": "They are harmonic, from the vibrations of 14 atoms at and around the reacting bonds, with all the others held. Each is for r²SCAN+rVV10's own states, and needn't suit a method whose value is between others.", "warnings": "The optimiser's points go through the program's interface for dynamics, which can warn of a trajectory's energy whenever the search jumps to an unrelated structure. A real change of electronic state at a given structure shows against its single point, and is then listed as a doubt."}, "known_errors": ["This sort of step missed our check against measurements. Against 3 measured activation energies of hydrides' and HCl's sticking on Si(001) and Ge(001), with zero-point terms added and the lowest of our mechanisms for each, r²SCAN+rVV10 was off by 0.33 eV on average (98% of their mean size), and too low in each. On the same structures the error was 0.26 eV (77%) in HSE06-D3(BJ), 0.21 eV (62%) in rev-vdW-DF2, 0.19 eV (57%) in RPBE. An apparent activation energy of sticking is only a rough measure of the saddle's energy from the gas.", "In 94 random steps of this kind, a second search with two to four times the tries found a path more than 0.1 eV lower, or one with no barrier, in 6, where barriers averaged 1.0 eV. Six slower ones hadn't ended, and neither search can find a mechanism that wasn't among its routes.", "On our structures, mostly of non-metals, VASP's single points repeated 133 of r²SCAN+rVV10's barriers to 0.008 eV on average (1% of their mean size), and 159 reaction energies to 0.012 eV (1%). A finer k-mesh moved such values by under 0.01 eV on average (under 1%), and by 0.17 eV at most.", "Energies are electronic ones, extrapolated to no smearing, with no zero-point, thermal or entropy terms and no spin–orbit coupling. They hold for this slab and coverage, and the slab's size wasn't varied for this case."], "doubts": ["Some of these results are doubtful; see the notes after them."], "reacting_bonds": {"site_and_mechanism": "SiH₂CH₃ goes to the C atom and H to the Si atom", "bonds_to_form": ["Si145–C12", "H150–Si11"], "bonds_to_break": ["Si145–H150"]}, "outcome": "One saddle was found on the path.", "values": [{"quantity": "barrier", "definition": "The energy of the saddle less that of the path's start.", "eV": {"r²SCAN+rVV10": 0.1, "HSE06-D3(BJ)": 0.05, "rev-vdW-DF2": 0.12, "RPBE": 0.19}, "agreement": "The slab's 3 methods with dispersion span 0.07 eV.", "zero_point_term_to_add_eV": {"r²SCAN+rVV10": 0.0}}, {"quantity": "saddle's energy from the gas", "definition": "The energy of the saddle less that of the reactants apart. It's negative where the saddle lies below the gas's level.", "eV": {"r²SCAN+rVV10": -0.34, "HSE06-D3(BJ)": -0.51, "rev-vdW-DF2": -0.24, "RPBE": 0.24}, "agreement": "The slab's 3 methods with dispersion agree on the sign, and span 0.27 eV, or 79% of r²SCAN+rVV10's value. RPBE, without dispersion, has the opposite sign to r²SCAN+rVV10.", "zero_point_term_to_add_eV": {"r²SCAN+rVV10": 0.03}}, {"quantity": "reverse barrier", "definition": "The energy of the saddle less that of the path's end.", "eV": {"r²SCAN+rVV10": 1.97, "HSE06-D3(BJ)": 2.01, "rev-vdW-DF2": 1.89, "RPBE": 1.74}, "agreement": "The slab's 3 methods with dispersion span 0.12 eV, or 6% of r²SCAN+rVV10's value.", "zero_point_term_to_add_eV": {"r²SCAN+rVV10": -0.04}}, {"quantity": "largest rise", "definition": "Each method's own largest rise from one state to a later one, between the reactants and the products, among the states that it calculated. In r²SCAN+rVV10 it's from the path's start to the saddle.", "eV": {"r²SCAN+rVV10": 0.1, "HSE06-D3(BJ)": 0.05, "rev-vdW-DF2": 0.12, "RPBE": 0.24}, "agreement": "The slab's 3 methods with dispersion span 0.07 eV.", "zero_point_term_to_add_eV": {"r²SCAN+rVV10": 0.0}}, {"quantity": "adsorption energy", "definition": "The energy of the path's start less that of the reactants apart. It's negative where the gas binds, before it reacts. Only places near the reacting sites were searched.", "eV": {"r²SCAN+rVV10": -0.44, "HSE06-D3(BJ)": -0.56, "rev-vdW-DF2": -0.36, "RPBE": 0.05}, "agreement": "The slab's 3 methods with dispersion agree on the sign, and span 0.20 eV, or 45% of r²SCAN+rVV10's value. RPBE, without dispersion, has the opposite sign to r²SCAN+rVV10.", "zero_point_term_to_add_eV": {"r²SCAN+rVV10": 0.03}}, {"quantity": "reaction energy", "definition": "The energy of the path's end less that of the reactants apart. It's negative where the step releases energy. The product is the minimum in which this path ends, and may not be the lowest.", "eV": {"r²SCAN+rVV10": -2.31, "HSE06-D3(BJ)": -2.52, "rev-vdW-DF2": -2.14, "RPBE": -1.5}, "agreement": "The slab's 3 methods with dispersion agree on the sign, and span 0.38 eV, or 16% of r²SCAN+rVV10's value. RPBE, without dispersion, has the same sign as r²SCAN+rVV10.", "zero_point_term_to_add_eV": {"r²SCAN+rVV10": 0.06}}, {"quantity": "reaction energy to the lowest product found", "definition": "The same equation's energy, to the lowest product of a separate search over sites and conformers, which a learned potential proposed and DFT relaxed. No path to that product was calculated. This case's series take this value. Its route or site, before it relaxed: SiH₂CH₃ goes to the C atom and H to the Si atom. In it Si11 is bonded to H150, C12, Si23 and Si27; C12 is bonded to Si145, Si11, Si28 and Si24; Si145 is bonded to H151, H152, C146 and C12; H150 is bonded to Si11.", "eV": {"r²SCAN+rVV10": -2.5, "HSE06-D3(BJ)": -2.72, "rev-vdW-DF2": -2.3, "RPBE": -1.51}, "agreement": "The slab's 3 methods with dispersion agree on the sign, and span 0.42 eV, or 17% of r²SCAN+rVV10's value. RPBE, without dispersion, has the same sign as r²SCAN+rVV10."}], "rate_constants": {"about": "log₁₀ of rates in s⁻¹ over one saddle at one site, by harmonic transition-state theory. Each takes its method's energies, and r²SCAN+rVV10's quantum vibrations of the atoms that the zero-point terms cover, with those under 50 cm⁻¹ raised to that. The spread is that of the methods with dispersion. It isn't the whole error, since tunnelling, other paths, anharmonic motion and the other atoms' entropy are left out. None is given where a barrier is too low for the theory, or from a molecule that the method binds by under 3kT. They haven't been checked against measurements, and aren't rates of growth or etching.", "tables": [{"of": "From the gas over the saddle. It's for a free site and an ideal gas at 1 Torr, and holds while adsorbed molecules mostly desorb again. None is given where they would mostly fill the site.", "rates": [{"celsius": 400, "log10_per_second": {"r²SCAN+rVV10": 3.6, "HSE06-D3(BJ)": null, "rev-vdW-DF2": 2.8, "RPBE": -0.8}}, {"celsius": 600, "log10_per_second": {"r²SCAN+rVV10": 3.2, "HSE06-D3(BJ)": 4.2, "rev-vdW-DF2": 2.6, "RPBE": -0.2}, "spread_in_decades": 1.6}, {"celsius": 800, "log10_per_second": {"r²SCAN+rVV10": 3.0, "HSE06-D3(BJ)": 3.8, "rev-vdW-DF2": 2.5, "RPBE": 0.3}, "spread_in_decades": 1.3}, {"celsius": 1000, "log10_per_second": {"r²SCAN+rVV10": 2.9, "HSE06-D3(BJ)": 3.6, "rev-vdW-DF2": 2.5, "RPBE": 0.6}, "spread_in_decades": 1.1}]}, {"of": "From the path's start over the saddle. The molecule can desorb instead, so this doesn't rank gases by how readily they react.", "rates": [{"celsius": 400, "log10_per_second": {"r²SCAN+rVV10": 11.1, "HSE06-D3(BJ)": 11.5, "rev-vdW-DF2": 10.9, "RPBE": null}, "spread_in_decades": 0.6}, {"celsius": 600, "log10_per_second": {"r²SCAN+rVV10": 11.3, "HSE06-D3(BJ)": 11.5, "rev-vdW-DF2": 11.1, "RPBE": null}, "spread_in_decades": 0.4}, {"celsius": 800, "log10_per_second": {"r²SCAN+rVV10": 11.4, "HSE06-D3(BJ)": 11.6, "rev-vdW-DF2": 11.2, "RPBE": null}, "spread_in_decades": 0.4}, {"celsius": 1000, "log10_per_second": {"r²SCAN+rVV10": 11.4, "HSE06-D3(BJ)": 11.6, "rev-vdW-DF2": 11.3, "RPBE": null}, "spread_in_decades": 0.3}]}, {"of": "Backwards from the path's end over the saddle.", "rates": [{"celsius": 400, "log10_per_second": {"r²SCAN+rVV10": -1.5, "HSE06-D3(BJ)": -1.8, "rev-vdW-DF2": -0.9, "RPBE": 0.2}, "spread_in_decades": 0.9}, {"celsius": 600, "log10_per_second": {"r²SCAN+rVV10": 1.9, "HSE06-D3(BJ)": 1.6, "rev-vdW-DF2": 2.3, "RPBE": 3.2}, "spread_in_decades": 0.7}, {"celsius": 800, "log10_per_second": {"r²SCAN+rVV10": 4.0, "HSE06-D3(BJ)": 3.8, "rev-vdW-DF2": 4.3, "RPBE": 5.1}, "spread_in_decades": 0.5}, {"celsius": 1000, "log10_per_second": {"r²SCAN+rVV10": 5.4, "HSE06-D3(BJ)": 5.2, "rev-vdW-DF2": 5.7, "RPBE": 6.3}, "spread_in_decades": 0.5}]}]}, "notes": ["HSE06-D3(BJ)'s values are less sure, since the program warned of the surface before the step, the path's start, the saddle and the path's end (dispersion reference change)."], "states": {"about": "All of these are r²SCAN+rVV10's, unless a key names another method. An atom's number is its place in the cell, and a bonded neighbour is any atom within about 1.3 times the sum of the covalent radii, which at a saddle can be a mere contact. Energies count from the surface before the step, with any arriving gas far away. An imaginary wavenumber is from DFT's curvature along a direction that the optimiser's model gave, so its size is a lower limit. Stiff vibrations are the harmonic ones above 1300 cm⁻¹, of the atoms around the reacting bonds alone. Bader's charges are left out where their basins were doubtful, and on a slab with covalent bonds between like atoms, where their signs can mislead. Löwdin's are on another scale, and are too positive by the electrons that their orbitals miss, as their mean shows. A slab's gap and edges are those of the whole thin slab at its k-points, surface states and underside included, so they aren't the material's own. Those points omit Γ, so they can overstate even the slab's gap, and serve only to compare states. Where a molecule has no bound empty level, its LUMO is a state of its box. The dipole is the whole cell's, and is positive where its positive end is on top.", "in_order": [{"state": "the surface before the step", "is": "a minimum", "bonded_neighbours_Å": {"Si11": "C12 1.80, Si27 2.35, Si23 2.35", "C12": "Si11 1.80, Si24 1.87, Si28 1.87"}, "loewdin_charges_e": {"Si11": 0.49, "C12": -0.85, "mean of all atoms": 0.04}, "gap_eV": {"r²SCAN+rVV10": 0.55, "HSE06-D3(BJ)": 0.94}, "band_edges_from_the_vacuum_eV": {"r²SCAN+rVV10": {"highest_filled": -5.27, "lowest_empty": -4.72}, "HSE06-D3(BJ)": {"highest_filled": -5.44, "lowest_empty": -4.5}}, "dipole_e_Å": -0.26}, {"state": "the arriving gas", "is": "a molecule of SiCH₆", "lengths_Å": {"Si145–H150": 1.48}, "stiff_vibrations_per_cm": [1457, 1458, 2216, 2217, 2221, 3039, 3117, 3118], "bonded_neighbours_Å": {"Si145": "H152 1.48, H151 1.48, H150 1.48, C146 1.87", "H150": "Si145 1.48"}, "loewdin_charges_e": {"Si145": 0.74, "H150": -0.1, "mean of all atoms": 0.04}, "homo_lumo_gap_eV": {"r²SCAN+rVV10": 8.06, "HSE06-D3(BJ)": 8.33}}, {"state": "the path's start", "is": "a minimum", "energy_eV": -0.44, "lengths_Å": {"Si145–C12": 3.3, "H150–Si11": 1.82, "Si145–H150": 1.55}, "stiff_vibrations_per_cm": [1445, 1452, 1829, 2254, 2268, 3031, 3111, 3127], "bonded_neighbours_Å": {"Si11": "H150 1.82, C12 1.83, Si23 2.37, Si27 2.37", "C12": "Si11 1.83, Si28 1.85, Si24 1.85", "Si145": "H152 1.48, H151 1.48, H150 1.55, C146 1.86", "H150": "Si145 1.55, Si11 1.82"}, "loewdin_charges_e": {"Si11": 0.54, "C12": -0.93, "Si145": 0.85, "H150": -0.11, "mean of all atoms": 0.04}, "gap_eV": {"r²SCAN+rVV10": 0.55, "HSE06-D3(BJ)": 0.93}, "dipole_e_Å": 0.28}, {"state": "the saddle", "is": "a saddle", "energy_eV": -0.34, "lengths_Å": {"Si145–C12": 2.62, "H150–Si11": 1.65, "Si145–H150": 1.63}, "angles_deg": {"H150–Si145–C12": 74, "Si145–H150–Si11": 114}, "imaginary_wavenumber_per_cm": 130, "bonded_neighbours_Å": {"Si11": "H150 1.65, C12 1.87, Si23 2.38, Si27 2.38, Si145 2.75", "C12": "Si28 1.87, Si24 1.87, Si11 1.87", "Si145": "H151 1.48, H152 1.48, H150 1.63, C146 1.87, Si11 2.75", "H150": "Si145 1.63, Si11 1.65"}, "loewdin_charges_e": {"Si11": 0.53, "C12": -0.93, "Si145": 0.89, "H150": -0.08, "mean of all atoms": 0.04}, "gap_eV": {"r²SCAN+rVV10": 0.59, "HSE06-D3(BJ)": 0.96}, "dipole_e_Å": 0.09}, {"state": "the path's end", "is": "a minimum", "energy_eV": -2.31, "lengths_Å": {"Si145–C12": 1.91, "H150–Si11": 1.49, "Si145–H150": 3.28}, "stiff_vibrations_per_cm": [1447, 1449, 2145, 2153, 2188, 3028, 3109, 3117], "bonded_neighbours_Å": {"Si11": "H150 1.49, C12 1.99, Si27 2.39, Si23 2.39", "C12": "Si145 1.91, Si28 1.94, Si24 1.94, Si11 1.99", "Si145": "H151 1.49, H152 1.49, C146 1.86, C12 1.91", "H150": "Si11 1.49"}, "loewdin_charges_e": {"Si11": 0.42, "C12": -0.89, "Si145": 0.88, "H150": -0.07, "mean of all atoms": 0.04}, "gap_eV": {"r²SCAN+rVV10": 0.61, "HSE06-D3(BJ)": 0.98}, "dipole_e_Å": -0.09}]}, "structures": {"about": "Positions in Å of the reacting groups and the atoms that hold them, with the vacuum along +z. The slab is periodic in its plane, so two bonded atoms may be printed a cell apart. The minima and saddles are r²SCAN+rVV10's.", "the path's start": "Si11 8.87 7.69 14.49; C12 10.70 7.69 14.39; Si23 7.87 5.66 13.78; Si24 11.36 6.06 13.78; Si27 7.87 9.71 13.78; Si28 11.36 9.31 13.78; Si145 9.50 7.69 17.45; C146 8.47 7.69 19.00; H147 9.12 7.70 19.87; H148 7.83 8.58 19.04; H149 7.83 6.81 19.05; H150 8.49 7.69 16.27; H151 10.30 8.92 17.28; H152 10.30 6.46 17.28", "the saddle": "Si11 8.86 7.69 14.54; C12 10.72 7.69 14.45; Si23 7.86 5.67 13.78; Si24 11.36 6.07 13.77; Si27 7.86 9.71 13.78; Si28 11.36 9.31 13.77; Si145 10.09 7.69 17.00; C146 9.17 7.68 18.63; H147 9.90 7.69 19.44; H148 8.54 8.56 18.74; H149 8.55 6.79 18.74; H150 8.68 7.68 16.18; H151 10.81 8.98 16.89; H152 10.82 6.40 16.89", "the path's end": "Si11 8.82 7.69 14.83; C12 10.80 7.69 14.62; Si23 7.88 5.75 13.79; Si24 11.32 6.05 13.71; Si27 7.88 9.62 13.79; Si28 11.32 9.33 13.71; Si145 11.82 7.69 16.24; C146 10.86 7.63 17.83; H147 11.57 7.62 18.66; H148 10.22 8.51 17.94; H149 10.24 6.74 17.90; H150 8.54 7.69 16.29; H151 12.69 8.90 16.22; H152 12.75 6.52 16.18"}, "notes_on_the_results": {"doubts": ["The program warned of the lowest product in HSE06-D3(BJ) (dispersion reference change)."]}, "run_times": ["relaxations with the learned potential PET-MAD and D3(BJ) (144 atoms): 65 s on 8 vCPUs (AMD EPYC).", "r²SCAN+rVV10 relaxation in our DFT code, with the learned potential PET-MAD choosing the steps, 13 runs (144 to 152 atoms): 65 to 1,100 s each on 16 vCPUs (AMD EPYC, Intel Xeon).", "r²SCAN+rVV10 single point in our DFT code, with a search for lower electronic states, 16 runs (144 to 152 atoms): 165 to 388 s each on 16 vCPUs (AMD EPYC, AMD EPYC 9755, Intel Xeon).", "search for the step's paths with the learned potential PET-MAD and D3(BJ), 3 runs (152 to 166 atoms): 1,259 to 3,040 s each on 16 vCPUs (AMD EPYC, Intel Xeon).", "r²SCAN+rVV10 relaxation of a molecule in our DFT code, with the learned potential PET-MAD choosing the steps (8 atoms): 19 s on 8 vCPUs (AMD EPYC).", "r²SCAN+rVV10 single point of a molecule in our DFT code, with a search for lower electronic states (8 atoms): 18 s on 8 vCPUs (AMD EPYC).", "r²SCAN+rVV10 search for saddles and their ends in our DFT code, with the learned potential PET-MAD choosing the steps (152 atoms): 1,386 s on 16 vCPUs (AMD EPYC).", "search for the lowest product with the learned potential PET-MAD and D3(BJ) (152 atoms): 318 s on 16 vCPUs (Intel Xeon).", "rev-vdW-DF2 single point in our DFT code, with a search for lower electronic states, 2 runs (144 to 152 atoms): 95 to 188 s each on 16 vCPUs (AMD EPYC, AMD EPYC 9755).", "RPBE single point in our DFT code, with a search for lower electronic states, 2 runs (144 to 152 atoms): 94 to 104 s each on 16 vCPUs (AMD EPYC, Intel Xeon 6975P-C).", "HSE06-D3(BJ) single point in our DFT code, with a search for lower electronic states (152 atoms): 26 s on one H100.", "rev-vdW-DF2 single point of a molecule in our DFT code, with a search for lower electronic states (8 atoms): 14 s on 8 vCPUs (AMD EPYC).", "RPBE single point of a molecule in our DFT code, with a search for lower electronic states (8 atoms): 9 s on 8 vCPUs (AMD EPYC).", "HSE06-D3(BJ) single point of a molecule in our DFT code, with a search for lower electronic states (8 atoms): 14 s on 8 vCPUs (AMD EPYC).", "HSE06-D3(BJ) single point in our DFT code, with a search for lower electronic states (144 atoms): 23 s on one H200.", "rev-vdW-DF2 single points on 3 structures in our DFT code, with a search for lower electronic states (152 atoms): 294 s on 16 vCPUs (AMD EPYC).", "RPBE single points on 3 structures in our DFT code, with a search for lower electronic states (152 atoms): 219 s on 16 vCPUs (AMD EPYC).", "HSE06-D3(BJ) single points on 3 structures in our DFT code, with a search for lower electronic states (152 atoms): 59 s on one H200.", "r²SCAN+rVV10 force constants by finite differences in our DFT code, 4 runs (144 to 152 atoms): 819 to 2,563 s each on 16 vCPUs (AMD EPYC, Intel Xeon).", "r²SCAN+rVV10 force constants by finite differences in our DFT code (8 atoms): 98 s on 8 vCPUs (AMD EPYC)."]}